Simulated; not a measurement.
{"formula": "Gd3NiAlS7", "space_group": "P6_3", "property": "lattice thermal conductivity", "of": {"temperature_K": 300}, "method": {"name": "the phonons' Boltzmann equation with three-phonon, four-phonon and isotope scattering but none by spins, and wave-like tunnelling between branches, on forces from r²SCAN", "program": "The DFT code, phono3py 4.13 and FourPhonon 1.3, with our own scripts for the force constants", "known_error": "In our test of r²SCAN near 300 K on 44 crystals that are bonded in three dimensions, it lay typically 13% above single crystals' measured values and 50% above polycrystals', and one in ten was off by a factor of 2. None of those was a metal or a magnet, or held hydrogen."}, "notes": ["The crystal is taken as perfectly ordered, and any mixing of its elements on one kind of site, as in a solid solution, would usually lower the conductivity, and greatly if their masses differ widely.", "The conductivity is a mean over directions, for the perfect lattice as it is at 0 K, whether or not that survives to this temperature.", "The force constants were fitted to the forces in 30 randomly displaced supercells, with Born charges found by perturbation theory with PBEsol+U, on the crystal as relaxed in that, with a U of 6.2 eV on Ni.", "The strongest bonds set the cubic forces' share, which says little of a loosely held atom.", "The carriers' medians are weighted by the heat that each mode carries, and that of the free path needn't be the product of the other two. These medians follow whichever modes still carry the heat, so more scattering can raise them.", "Branches are counted from the lowest at each wavevector.", "The phonons' mesh has 225 wavevectors, and a listed mode's share of the heat is that of all its equivalent wavevectors together. The modes nearest Γ also stand for the longer waves that the mesh misses, so their shares, and those of the lowest frequencies, depend on the mesh.", "Tunnelling between branches is in the conductivity, and is left out of the shares of the heat and of the medians.", "An element's sites are numbered in the order in which the structure lists them.", "The heat capacity and the diffusivity too are the vibrations' alone.", "Wavevectors q are in the reciprocal axes of the conventional cell.", "The remaining notes are on the crystal's structure and ground state.", "r²SCAN can choose the wrong magnetic order, or give one to a crystal that really has none."], "caution": "The crystal's structure or ground state is in some doubt; see the notes after the results.", "structure": {"cell": {"a": 9.657, "c": 6.162}, "sites": [["Gd", "6c", 0.1553, 0.3765, 0], ["Ni", "2a", 0, 0, 0.3317], ["Al", "2b", "1/3", "2/3", 0.4248], ["S", "2b", "1/3", "2/3", 0.7862], ["S", "6c", 0.0912, 0.5686, 0.274], ["S", "6c", 0.0988, 0.2296, 0.5916]], "relaxed_in": "r²SCAN", "starting_structure": "a calculated one from the Open Quantum Materials Database"}, "values": {"conductivity_W_per_m_K": 1.9, "conductivity_by_axis_W_per_m_K": {"a": 1.5, "b": 1.5, "c": 2.6}, "isotopically_pure_conductivity_W_per_m_K": 1.9, "conductivity_in_100_nm_grains_W_per_m_K": 1.3, "conductivity_by_axis_within_one_100_nm_grain_W_per_m_K": {"a": 1.0, "b": 1.0, "c": 1.7}, "frequency_below_which_heat_is_carried_in_100_nm_grains_cm-1": {"50%": 44, "90%": 111}, "percent_of_heat_by_the_lowest_three_branches_in_100_nm_grains": 67, "lattice_thermal_diffusivity_mm2_per_s": 1.0, "isochoric_heat_capacity_MJ_per_m3_K": 1.81, "heat_carriers": {"median_free_path_nm": 38, "median_speed_km_per_s": 2.2, "median_lifetime_ps": 17, "percent_of_heat_capacity_that_carries_half_the_heat": 0.52}, "frequency_below_which_heat_is_carried_cm-1": {"50%": 35, "90%": 82}, "percent_of_heat_by_frequency_cm-1": {"0 to 40": 59, "40 to 60": 21, "60 to 80": 9, "80 to 100": 3, "100 to 120": 2, "120 to 140": 2, "over 140": 4}, "percent_of_heat_by_branch": {"1": 28, "2": 25, "3": 24, "4": 6, "5": 1, "6": 1, "7 to 72": 15}, "modes_that_carry_the_most_heat": [{"branch": 3, "at": "q = (0, 0, 1/9)", "equivalent_wavevectors": 2, "frequency_cm-1": 28, "speed_km_per_s": 4.5, "lifetime_ps": 80, "percent_of_heat": 10.8}, {"branch": 1, "at": "q = (1/5, 0, 1/9)", "equivalent_wavevectors": 12, "frequency_cm-1": 24, "speed_km_per_s": 2.2, "lifetime_ps": 34, "percent_of_heat": 7.1}, {"branch": 3, "at": "q = (1/5, 0, 0)", "equivalent_wavevectors": 6, "frequency_cm-1": 35, "speed_km_per_s": 3.5, "lifetime_ps": 20, "percent_of_heat": 6.3}, {"branch": 2, "at": "q = (1/5, 0, 1/9)", "equivalent_wavevectors": 12, "frequency_cm-1": 26, "speed_km_per_s": 2.4, "lifetime_ps": 23, "percent_of_heat": 5.7}, {"branch": 1, "at": "q = (1/5, 0, 0)", "equivalent_wavevectors": 6, "frequency_cm-1": 21, "speed_km_per_s": 2.5, "lifetime_ps": 32, "percent_of_heat": 5.3}, {"branch": 2, "at": "q = (1/5, 0, 0)", "equivalent_wavevectors": 6, "frequency_cm-1": 22, "speed_km_per_s": 2.6, "lifetime_ps": 28, "percent_of_heat": 5.1}, {"branch": 3, "at": "q = (1/5, 0, 1/9)", "equivalent_wavevectors": 12, "frequency_cm-1": 44, "speed_km_per_s": 3.1, "lifetime_ps": 12, "percent_of_heat": 4.9}, {"branch": 1, "at": "q = (1/5, 0, 2/9)", "equivalent_wavevectors": 12, "frequency_cm-1": 35, "speed_km_per_s": 2.3, "lifetime_ps": 20, "percent_of_heat": 3.5}], "heat_capacity_weighted_anharmonic_linewidth_percent_of_frequency": 2.1, "cubic_forces_at_classical_thermal_displacements_percent_of_harmonic": 17, "four_phonon_percent_of_heat_carrying_phonons_scattering": 5, "tunnelling_percent_of_conductivity": 11}, "ground_state": {"method": "r²SCAN", "program": "dft", "energy_above_hull_meV_per_atom": 0, "magnetic_order": "antiferromagnetic"}, "notes_on_the_results": {"notes": ["The forces are those of the antiferromagnetic state that was calculated, at 0 K. Its spins then have less symmetry than the crystal, so the fit averages the force constants over their domains, and misses the harmonic forces by 0.5%. Heat that the spins carry is left out, and so is their scattering of phonons. That scattering would lower the lattice's part, above all where the spins are disordered. In our test at 300 K, MnF₂, MnO and MnTe, and NiO and Fe₂O₃ with a U, came out at 0.7 to 1.4 times their measured conductivities, but Cr₂O₃ at 3.4 times.", "The conductivity would be 5% higher without four-phonon scattering, and unchanged in the relaxation-time approximation.", "Our own correction for the longest sound waves, which phono3py's mesh samples poorly, gives 17% of the conductivity.", "The grains' walls are taken to scatter every phonon. The conductivity in grains includes 0.20 W/(m K) of tunnelling, which was calculated again with the walls' scattering added to the modes' widths. The values by axis within one grain include tunnelling.", "Tunnelling isn't calculated again for the mean values without four-phonon scattering and with one isotope of each element, but is held at 0.20 W/(m K).", "By the fitted force constants, the lowest optical mode at Γ is 46 cm⁻¹, moving the atoms mostly perpendicular to c, with 89% of its kinetic energy on Gd and 11% on S; and the lowest mode of the waves that double the cell, at M, is 40 cm⁻¹, moving the atoms mostly perpendicular to c, with 79% of its kinetic energy on Gd and 18% on S (11% on S2). A mode can be low because its atoms are heavy, so these shares needn't show which atom is held most loosely.", "A separate calculation of its harmonic spectrum, by frozen waves, found no imaginary mode at its own wavevectors.", "The remaining notes are on the crystal's structure and ground state.", "Without a U, the gap in r²SCAN of a compound with moments on an open d shell can be several times too narrow."]}, "run_times": {"this_property": ["Drawing of randomly displaced supercells: 4 s on 4 vCPUs (AMD EPYC).", "r²SCAN single point, 32 runs (spin-polarised): from 64 s (144 atoms, 2 k-points) to 3.9 min (144 atoms, 2×2×2 k-mesh) on 16 vCPUs (AMD EPYC), summing to 71 min.", "r²SCAN single point, 2 runs (240 atoms, 2×2×2 k-mesh, spin-polarised): 5.3 to 8.1 min each on 32 vCPUs (Intel Xeon).", "PBEsol+U single point, 2 runs (48 atoms, spin-polarised): 21 s (12 k-points) and 95 s (48 k-points) on 16 vCPUs (AMD EPYC).", "PBEsol+U relaxation (48 atoms, 12 k-points, spin-polarised, 6 steps): 46 s on 16 vCPUs (AMD EPYC).", "PBEsol+U single point with band energies, 3 runs (48 atoms, 48 k-points, spin-polarised): from 83 s (bands at 9 k-points) to 2.8 min (bands at 45 k-points) on 16 vCPUs (AMD EPYC), summing to 6.7 min.", "PBEsol+U DFPT permittivity and Born charges with their ground state (48 atoms, 18 k-points, further k-points of its own for the field's response, spin-polarised): 5.3 min on 16 vCPUs (AMD EPYC).", "phono3py and FourPhonon, phonon Boltzmann transport with three-phonon scattering and randomly sampled four-phonon processes, after a fit of force constants to given forces (24 atoms, 225 three-phonon q-points): 3.2 min on 16 vCPUs (Intel Xeon).", "Together these used 31 vCPU-hours."]}}